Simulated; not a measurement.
{"subject": "A step of wet etching: the Ge–Ge bond of GeH(GeH₃)F–GeH₃, attacked in water by peracetic acid, as an oxidant, with 3 further water molecules", "context": "The cluster is a free molecule that stands for one site of germanium, with no lattice to hold it. The etchant is met in mixtures of HF, H₂O₂ and acetic acid. Clusters and etchants are crossed systematically, so this needn't be a workable etch, and one step's rate isn't a film's etch rate.", "cluster_smiles": "[F][GeH:1]([GeH3])[GeH3:2]", "etchant_smiles": "[OH:3][O:4]C(C)=O", "numbered_atoms": "1 is the centre, 2 leaves it, and 3 or an atom like it attacks, and parts from 4. Protons on N, O, S and halogens are free to move, so the names are of the starting forms.", "total_charge": 0, "method": {"search": "A learned potential (OrbMol-v2), with a correction for the solvent that we fitted to DFT, searched at random for the complexes, intermediates and saddles, with protons passing directly or by way of the other molecules. It kept only paths on which the named etchant breaks the named bond, though a water may bind the centre too, and which leave the cluster's other bonds whole. So an attack by another of the molecules, on another bond or on a capping group may be faster. Most of that search ran on a quicker network that we taught to copy the potential, which then refined the lowest. All structures are closed shells, so no path by way of radicals, or of the solid's own electrons and holes, was searched.", "structures_and_vibrations": "B3LYP-D4 in PySCF, in a C-PCM continuum of water with SMD's radii (but at least 2 Å for metals), then converged the lowest candidates, followed each saddle downhill to both its ends by relaxations in short steps, and gave the vibrations, by differences of its forces. Its basis is def2-SVP on H to F, and def2-TZVP on heavier atoms without the main groups' f functions, with diffuse functions on N, chalcogens and halogens. Every structure, vibration and energy here is from DFT or beyond. ", "energies": "Final energies are single points by PySCF, in the def2-TZVPD basis with density fitting, in SMD's continuum of water at 25 °C, with SMD18's radii for Br and I and at least 2 Å for each metal. Elements past Kr have def2's scalar-relativistic core potentials, and there is no other relativity, no spin–orbit coupling and no counterpoise correction. The second continuum is C-PCM, with 1.2 times the van der Waals radii (1.32 Å for H, and at least 2.4 Å for metals) and no surface tensions. The values in a vacuum are on the same structures. There most ions with two or more negative charges don't bind their last electrons, which only the basis holds in. CCSD(T) is a composite estimate of its basis limit in a vacuum, with ωB97M-V's solvation energy added: Hartree–Fock in quadruple zeta, MP2's correlation extrapolated from triple and quadruple zeta (both by PySCF), and Psi4's DLPNO-CCSD(T) less its local MP2 in triple zeta, with its normal cut-offs, but for a tight one on pairs and looser ones on triples. The bases are jun-cc-pV(n+d)Z for H, B to F and Al to Cl, cc-pwCVnZ for the d block, and aug-cc-pwCVnZ less its highest diffuse shell for the heavier p block, with core potentials from Cu on. The d block's outer cores and the heavier p block's d shells are correlated, and other cores are frozen. On 14 small reactions of ours, the local approximation was 0.014 eV (0.6% of their mean size) from canonical CCSD(T) on average, and at most 0.04 eV (3%), and bound every complex a little too weakly.", "charges_and_bond_orders": "Charges, Wiberg's bond orders (both in intrinsic atomic orbitals) and frontier levels are ωB97M-V's in SMD. Atoms are numbered by their lines in that point's own structure, and angles are in degrees.", "free_energies": "A free energy adds to each method's energy the zero-point and thermal terms of a rigid rotor and harmonic oscillator, with Grimme's free-rotor entropy for soft modes, at 1 mol/L. Each state is the lowest arrangement that was found for it, with no symmetry number or entropy of conformers, so values are for one bond. Changes of conformer and of hydrogen bonds, the moves of protons away from an intermediate's centre or within the reactants' and products' complexes, and a metal's uptake of water are all taken to be fast.", "barriers_and_rates": "The barrier is the largest rise in free energy along the path, from the separate reactants, their complex, or any intermediate that is reached before that rise's top. B3LYP-D4, with estimated thermal terms, judges which minima off the path are so reached. But where such a minimum seemed deep enough to raise the barrier, and its way in lay within about 30 kJ/mol of that top, ωB97M-V at 25 °C settles it for all methods. Every method's barrier is along the path that is lowest by ωB97M-V, which needn't be its own lowest. Rates are Eyring's, with no tunnelling or recrossing. The continuum is that of pure water at 25 °C at every temperature, which is a rough stand-in for a hot or concentrated bath, and its own entropy is counted in the energy. Bringing molecules together costs a gas's entropy here, so a barrier from the separate reactants probably grows too fast with temperature, by roughly 15 kJ/mol in 100 K, and these rates give no reliable activation energy."}, "known_errors": "These calculations missed their check against measurements, in every method. On 31 measured rates of molecules in water, ωB97M-V's barriers are 13 kJ/mol (17%) off on average, which is over a hundredfold in rate. It orders 49 of 53 clearly different pairs of molecules' rates rightly, but its differences are about as far off as the measured ones are large. Against 19 etch rates of Si, Ge and their compounds, each taken as one site's barrier, it's 27 kJ/mol (30%) off, and orders only 16 of 21 clear pairs rightly, so it doesn't predict selectivities. Its 22 activation energies are 30 kJ/mol (51%) too low on average. No molecule tested an oxidation, fluoride's attack on Si, or any bond of Si or Ge but Si–O, and nothing tested HfO₂, ZrO₂, a low-k film or any III–V compound but AlN. For bonds of Ge, ωB97M-V rightly makes SiGe slower than Si in TMAH, but with a barrier 40 kJ/mol (46%) too high. That of Ge in H₂O₂ is 57 (83%) too high, which wrongly makes it slower than Si there, though it really etches far faster. In our oxidations by peroxides, ωB97M-V is on average 14 kJ/mol (about 12% of the barrier) above CCSD(T) at 100 highest saddles whose O–O is over 1.7 Å, by up to 49, but on average level with it at 292 shorter ones. So a barrier with a long O–O is probably too high, and its choice between two mechanisms with unlike O–O lengths is unreliable. The products' complex is the lowest oxidised form that was found, which may lie further steps beyond the last saddle. In our own tests, three new searches in place of the one, with an earlier and less thorough way of following them up, moved 102 barriers by 4 kJ/mol (6%) on average, 13 of them by over 10, and by at most 26. Converging and vibrating the structures again in a triple-zeta basis on every atom moved 21 smaller cases' barriers by 1.2 kJ/mol (1.4%) on average, and by at most 4. The forces leave out the grid's response. Adding it, on a finer grid, moved 34 structures' free energies by 0.3 kJ/mol on average (0.4% of a typical barrier), and by at most 3.", "separate_reactants": {"about": "The zero of every level is the cluster alone at 1 mol/L, and the etchant together with its waters at 1 mol/L, each in the continuum.", "cluster": {"centre": "Ge2", "centre's_charge": 0.63, "centre's_neighbours": [{"atoms": "Ge2–Ge4", "group": "GeH₃, which leaves", "length_ang": 2.442, "bond_order": 0.97, "charge": 0.28}, {"atoms": "Ge2–F1", "group": "F", "length_ang": 1.829, "bond_order": 0.57, "charge": -0.62, "hydrogen_bonds_accepted": 0, "angle_from_the_leaving_atom": 104}, {"atoms": "Ge2–Ge3", "group": "GeH₃", "length_ang": 2.442, "bond_order": 0.97, "charge": 0.28, "angle_from_the_leaving_atom": 117}, {"atoms": "Ge2–H5", "group": "H", "length_ang": 1.546, "bond_order": 0.94, "charge": -0.09, "angle_from_the_leaving_atom": 113}], "highest_filled_eV": -9.342, "lowest_empty_eV": 1.012}, "etchant_with_its_waters": {"molecules": "C₂H₄O₃ + 3 H₂O", "highest_filled_eV": -11.032}}, "mechanism": "oxidation in several steps", "lowest_path_found": [{"point": "the reactants' complex", "molecules": "C₂H₄O₃ + Ge₃H₇F + 3 H₂O", "free_energy_at_25_C_kJ_per_mol": {"ωB97M-V": 25.4, "PBE0-D3(BJ)": 24.0, "r²SCAN-D4": 25.6, "LC-ωPBE-D3(BJ)": 24.5, "ωB97M-V in C-PCM": 41.8}, "energy_without_thermal_terms_by_ωB97M-V_kJ_per_mol": -36.1, "centre": "Ge2", "centre's_charge": 0.61, "centre's_neighbours": [{"atoms": "Ge2–Ge4", "group": "GeH₃, which leaves", "length_ang": 2.444, "bond_order": 0.97, "charge": 0.27}, {"atoms": "Ge2–F1", "group": "F", "length_ang": 1.844, "bond_order": 0.55, "charge": -0.58, "hydrogen_bonds_accepted": 1, "angle_from_the_leaving_atom": 105}, {"atoms": "Ge2–Ge3", "group": "GeH₃", "length_ang": 2.445, "bond_order": 0.96, "charge": 0.28, "angle_from_the_leaving_atom": 121}, {"atoms": "Ge2–H13", "group": "H", "length_ang": 1.546, "bond_order": 0.94, "charge": -0.08, "angle_from_the_leaving_atom": 111}]}, {"point": "saddle 1", "what": "Between the two ends of its descents, Ge2–O5 forms, H20 moves from O11 to O12 and H26 moves from O5 to O11.", "unstable_mode_per_cm": "515i", "that_mode_mostly_changes": ["O11–H20", "O12–H20"], "free_energy_at_25_C_kJ_per_mol": {"ωB97M-V": 59.9, "PBE0-D3(BJ)": 56.4, "r²SCAN-D4": 45.8, "LC-ωPBE-D3(BJ)": 57.6, "ωB97M-V in C-PCM": 64.2}, "energy_without_thermal_terms_by_ωB97M-V_kJ_per_mol": 7.6, "note": "By ωB97M-V, with the thermal terms, it lies under a neighbouring minimum, and so is no barrier from that side.", "centre": "Ge2", "centre's_charge": 0.61, "centre's_neighbours": [{"atoms": "Ge2–Ge4", "group": "GeH₃, which leaves", "length_ang": 2.438, "bond_order": 0.96, "charge": 0.26}, {"atoms": "Ge2–F1", "group": "F", "length_ang": 1.915, "bond_order": 0.44, "charge": -0.68, "hydrogen_bonds_accepted": 0, "angle_from_the_leaving_atom": 96}, {"atoms": "Ge2–Ge3", "group": "GeH₃", "length_ang": 2.44, "bond_order": 0.96, "charge": 0.26, "angle_from_the_leaving_atom": 121}, {"atoms": "Ge2–O5", "group": "O(O)", "length_ang": 2.284, "bond_order": 0.26, "charge": -0.49, "hydrogen_bonds_accepted": 2, "angle_from_the_leaving_atom": 87}, {"atoms": "Ge2–H13", "group": "H", "length_ang": 1.542, "bond_order": 0.93, "charge": -0.1, "angle_from_the_leaving_atom": 118}], "other_changing_bonds": [{"atoms": "O5–H26", "length_ang": 1.617, "bond_order": 0.15}, {"atoms": "O11–H20", "length_ang": 1.236, "bond_order": 0.39}, {"atoms": "O12–H20", "length_ang": 1.185, "bond_order": 0.44}]}, {"point": "intermediate 1", "what": "an adduct", "molecules": "Ge₃C₂H₁₀O₃F⁻ + H₃O⁺ + 2 H₂O", "free_energy_at_25_C_kJ_per_mol": {"ωB97M-V": 61.3, "PBE0-D3(BJ)": 57.7, "r²SCAN-D4": 48.3, "LC-ωPBE-D3(BJ)": 59.7, "ωB97M-V in C-PCM": 69.0}, "energy_without_thermal_terms_by_ωB97M-V_kJ_per_mol": 4.9, "centre": "Ge2", "centre's_charge": 0.61, "centre's_neighbours": [{"atoms": "Ge2–Ge4", "group": "GeH₃, which leaves", "length_ang": 2.441, "bond_order": 0.95, "charge": 0.25}, {"atoms": "Ge2–F1", "group": "F", "length_ang": 1.941, "bond_order": 0.41, "charge": -0.7, "hydrogen_bonds_accepted": 0, "angle_from_the_leaving_atom": 93}, {"atoms": "Ge2–Ge3", "group": "GeH₃", "length_ang": 2.439, "bond_order": 0.96, "charge": 0.26, "angle_from_the_leaving_atom": 121}, {"atoms": "Ge2–O5", "group": "O(O)", "length_ang": 2.197, "bond_order": 0.31, "charge": -0.52, "hydrogen_bonds_accepted": 1, "angle_from_the_leaving_atom": 85}, {"atoms": "Ge2–H13", "group": "H", "length_ang": 1.54, "bond_order": 0.93, "charge": -0.1, "angle_from_the_leaving_atom": 120}]}, {"point": "saddle 2", "what": "Between the two ends of its descents, Ge4–O5 forms, Ge2–Ge4 breaks and O5–O6 breaks.", "unstable_mode_per_cm": "466i", "that_mode_mostly_changes": ["O5–O6", "Ge4–O5"], "free_energy_at_25_C_kJ_per_mol": {"ωB97M-V": 123.1, "PBE0-D3(BJ)": 105.7, "r²SCAN-D4": 69.7, "LC-ωPBE-D3(BJ)": 139.9, "ωB97M-V in C-PCM": 139.0}, "energy_without_thermal_terms_by_ωB97M-V_kJ_per_mol": 67.6, "centre": "Ge2", "centre's_charge": 0.75, "centre's_neighbours": [{"atoms": "Ge2–Ge4", "group": "GeH₃, which leaves", "length_ang": 2.586, "bond_order": 0.69, "charge": 0.18}, {"atoms": "Ge2–F1", "group": "F", "length_ang": 1.96, "bond_order": 0.38, "charge": -0.62, "hydrogen_bonds_accepted": 1, "angle_from_the_leaving_atom": 158}, {"atoms": "Ge2–Ge3", "group": "GeH₃", "length_ang": 2.451, "bond_order": 0.93, "charge": 0.24, "angle_from_the_leaving_atom": 101}, {"atoms": "Ge2–O5", "group": "O(O)", "length_ang": 1.897, "bond_order": 0.6, "charge": -0.5, "hydrogen_bonds_accepted": 1, "angle_from_the_leaving_atom": 70}, {"atoms": "Ge2–H13", "group": "H", "length_ang": 1.547, "bond_order": 0.91, "charge": -0.1, "angle_from_the_leaving_atom": 98}], "other_changing_bonds": [{"atoms": "Ge4–O5", "length_ang": 2.624, "bond_order": 0.16}, {"atoms": "O5–O6", "length_ang": 1.629, "bond_order": 0.75}]}, {"point": "the products' complex", "molecules": "Ge₃H₇OF + C₂H₄O₂ + 3 H₂O", "free_energy_at_25_C_kJ_per_mol": {"ωB97M-V": -352.2, "PBE0-D3(BJ)": -337.2, "r²SCAN-D4": -341.3, "LC-ωPBE-D3(BJ)": -352.8, "ωB97M-V in C-PCM": -335.1}, "energy_without_thermal_terms_by_ωB97M-V_kJ_per_mol": -417.7, "centre": "Ge2", "centre's_charge": 1.08, "centre's_neighbours": [{"atoms": "Ge2–Ge4", "group": "GeH₃(O), which leaves", "length_ang": 3.255, "bond_order": 0, "charge": 0.81}, {"atoms": "Ge2–F1", "group": "F", "length_ang": 1.808, "bond_order": 0.59, "charge": -0.6, "hydrogen_bonds_accepted": 0}, {"atoms": "Ge2–Ge3", "group": "GeH₃", "length_ang": 2.439, "bond_order": 0.94, "charge": 0.28}, {"atoms": "Ge2–O5", "group": "O(Ge)", "length_ang": 1.809, "bond_order": 0.75, "charge": -0.89, "hydrogen_bonds_accepted": 2}, {"atoms": "Ge2–H13", "group": "H", "length_ang": 1.534, "bond_order": 0.91, "charge": -0.08}]}], "barrier": {"at_25_C_kJ_per_mol": {"ωB97M-V": 123.1, "PBE0-D3(BJ)": 105.7, "r²SCAN-D4": 69.7, "LC-ωPBE-D3(BJ)": 139.9, "ωB97M-V in C-PCM": 139.0}, "range_over_the_methods_kJ_per_mol": 70.2, "that_range_as_percent_of_ωB97M-V's_barrier": 57, "by_ωB97M-V_it_runs": "from the separate reactants to saddle 2", "its_parts_by_ωB97M-V_kJ_per_mol": {"energy_in_a_vacuum": 112.9, "the_continuum": -45.4, "zero_point_energy": -2.0, "thermal_enthalpy": -1.1, "minus_T_times_entropy": 58.6}, "the_same_rise_by_the_structures'_B3LYP-D4_kJ_per_mol": 102.8}, "rates": [{"celsius": 25, "barrier_by_ωB97M-V_kJ_per_mol": 123.1, "log10_of_the_rate_per_second_with_1_mol_per_L_of_etchant": {"ωB97M-V": -8.8, "PBE0-D3(BJ)": -5.7, "r²SCAN-D4": 0.6, "LC-ωPBE-D3(BJ)": -11.7, "ωB97M-V in C-PCM": -11.6}, "log10_of_the_dilute_rate_constant_from_the_separate_reactants_by_ωB97M-V_L_per_mol_s": -8.8}, {"celsius": 80, "barrier_by_ωB97M-V_kJ_per_mol": 134.2, "log10_of_the_rate_per_second_with_1_mol_per_L_of_etchant": {"ωB97M-V": -7.0, "PBE0-D3(BJ)": -4.4, "r²SCAN-D4": 0.9, "LC-ωPBE-D3(BJ)": -9.5, "ωB97M-V in C-PCM": -9.3}}], "another_path": {"mechanism": "oxidation in one step", "points": ["the reactants' complex", {"point": "saddle 3", "what": "Between the two ends of its descents, Ge2–O5 forms, Ge2–O9 forms, Ge4–O5 forms, Ge2–Ge4 breaks, O5–O6 breaks and H29 moves from O5 to O12.", "unstable_mode_per_cm": "510i", "that_mode_mostly_changes": ["O5–O6", "Ge4–O5", "Ge2–O5"], "free_energy_at_25_C_kJ_per_mol": {"ωB97M-V": 125.9, "PBE0-D3(BJ)": 108.1, "r²SCAN-D4": 70.9, "LC-ωPBE-D3(BJ)": 146.9, "ωB97M-V in C-PCM": 135.5}, "energy_without_thermal_terms_by_ωB97M-V_kJ_per_mol": 74.6, "centre": "Ge2", "centre's_charge": 0.72, "centre's_neighbours": [{"atoms": "Ge2–Ge4", "group": "GeH₃(O), which leaves", "length_ang": 2.567, "bond_order": 0.69, "charge": 0.33}, {"atoms": "Ge2–F1", "group": "F", "length_ang": 1.914, "bond_order": 0.43, "charge": -0.67, "hydrogen_bonds_accepted": 0, "angle_from_the_leaving_atom": 90}, {"atoms": "Ge2–Ge3", "group": "GeH₃", "length_ang": 2.434, "bond_order": 0.96, "charge": 0.27, "angle_from_the_leaving_atom": 118}, {"atoms": "Ge2–O5", "group": "O(Ge)(O)", "length_ang": 2.013, "bond_order": 0.47, "charge": -0.51, "hydrogen_bonds_accepted": 1, "angle_from_the_leaving_atom": 64}, {"atoms": "Ge2–H13", "group": "H", "length_ang": 1.537, "bond_order": 0.92, "charge": -0.1, "angle_from_the_leaving_atom": 121}], "other_changing_bonds": [{"atoms": "Ge4–O5", "length_ang": 2.463, "bond_order": 0.23}, {"atoms": "O5–O6", "length_ang": 1.726, "bond_order": 0.63}, {"atoms": "O5–H29", "length_ang": 1.508, "bond_order": 0.2}, {"atoms": "O12–H29", "length_ang": 1.041, "bond_order": 0.64}], "other_imaginary_modes_counted_as_real_per_cm": ["10i"]}, "the products' complex"], "barrier_at_25_C_kJ_per_mol": {"ωB97M-V": 125.9, "PBE0-D3(BJ)": 108.1, "r²SCAN-D4": 70.9, "LC-ωPBE-D3(BJ)": 146.9, "ωB97M-V in C-PCM": 135.5}}, "other_minima": [{"point": "intermediate 2", "what": "an adduct", "molecules": "Ge₃H₉OF + C₂H₄O₃ + 2 H₂O", "free_energy_at_25_C_kJ_per_mol": {"ωB97M-V": 20.6, "PBE0-D3(BJ)": 23.8, "r²SCAN-D4": 22.9, "LC-ωPBE-D3(BJ)": 21.0, "ωB97M-V in C-PCM": 26.0}, "energy_without_thermal_terms_by_ωB97M-V_kJ_per_mol": -38.1, "centre": "Ge2", "centre's_charge": 0.58, "centre's_neighbours": [{"atoms": "Ge2–Ge4", "group": "GeH₃, which leaves", "length_ang": 2.44, "bond_order": 0.97, "charge": 0.27}, {"atoms": "Ge2–F1", "group": "F", "length_ang": 1.91, "bond_order": 0.46, "charge": -0.62, "hydrogen_bonds_accepted": 1, "angle_from_the_leaving_atom": 97}, {"atoms": "Ge2–Ge3", "group": "GeH₃", "length_ang": 2.436, "bond_order": 0.97, "charge": 0.29, "angle_from_the_leaving_atom": 119}, {"atoms": "Ge2–O10", "group": "OH₂", "length_ang": 2.499, "bond_order": 0.17, "charge": -0.76, "hydrogen_bonds_accepted": 0, "angle_from_the_leaving_atom": 88}, {"atoms": "Ge2–H13", "group": "H", "length_ang": 1.536, "bond_order": 0.94, "charge": -0.08, "angle_from_the_leaving_atom": 119}]}], "net_reaction": {"about": "That bond's reaction with the neutral reagent, between separate molecules in the continuum with no explicit water, each at 1 mol/L but for water, which is pure. The path's own products may differ from these, as by taking up water. Against eight measured equilibria, ωB97M-V's net reactions are 28 kJ/mol (109%) too favourable for the four in which HF replaces a borate's OH, and 6 (47%) off on average for the rest.", "smiles": "CC(=O)OO + [F][GeH]([GeH3])[GeH3] >> CC(=O)O + [F][GeH]([GeH3])[O][GeH3]", "free_energy_at_25_C_kJ_per_mol": {"ωB97M-V": -370.9, "PBE0-D3(BJ)": -352.0, "r²SCAN-D4": -355.2, "LC-ωPBE-D3(BJ)": -370.5, "CCSD(T)": -374.5, "ωB97M-V in C-PCM": -363.6}, "energy_without_thermal_terms_by_ωB97M-V_kJ_per_mol": -377.6}, "other_saddles_or_held_points": {"about": "These are the structures' own B3LYP-D4 energies, with no thermal terms, above the reactants' complex. None is on the paths above.", "list": [{"between": ["the reactants' complex", "intermediate 2"], "is_a_saddle": false, "energy_kJ_per_mol": 9.7, "changing_bonds_ang": ["Ge–O 3.46"]}, {"between": ["the products' complex", "intermediate 2"], "is_a_saddle": true, "energy_kJ_per_mol": 86.5, "changing_bonds_ang": ["Ge–Ge 2.60", "Ge–O 2.48", "Ge–O 2.30", "Ge–O 2.37", "O–O 1.76", "O–H 1.02"]}]}, "starts_in_the_search": 7047, "series": ["Ge(GeH₃)–GeH₃, with H or F on the centre, in which what changes is the number of F groups on the centre", "GeH(GeH₃)F–GeH₃ with each etchant"], "structures_ang": {"the separate cluster": ["F 1.054 2.004 -0.626", "Ge 0.324 0.703 0.434", "Ge -2.019 0.605 -0.248", "Ge 1.699 -1.270 0.008", "H 0.530 1.302 1.844", "H -2.104 0.180 -1.725", "H -2.745 -0.435 0.626", "H -2.685 1.982 -0.069", "H 3.180 -0.958 0.292", "H 1.537 -1.699 -1.462", "H 1.228 -2.412 0.928"], "the reactants' complex": ["F -0.349 -2.962 0.406", "Ge 0.933 -2.467 -0.823", "Ge 2.966 -2.196 0.508", "Ge -0.035 -0.579 -2.036", "O -1.203 2.574 1.529", "O 0.104 2.618 0.950", "C 0.844 1.522 1.230", "C 2.204 1.633 0.613", "O 0.434 0.587 1.886", "O -1.907 -0.961 1.477", "O -2.752 2.484 -0.566", "O -3.509 -0.109 -0.551", "H 0.973 -3.739 -1.702", "H 2.633 -1.510 1.841", "H 3.969 -1.341 -0.285", "H 3.579 -3.584 0.780", "H -1.341 -1.039 -2.715", "H 0.978 -0.155 -3.116", "H -0.330 0.604 -1.110", "H -1.789 2.548 0.698", "H 2.956 1.361 1.366", "H 2.399 2.636 0.216", "H 2.259 0.897 -0.205", "H -1.221 -0.288 1.659", "H -1.397 -1.724 1.136", "H -2.244 2.651 -1.375", "H -3.045 1.534 -0.632", "H -2.921 -0.447 0.175", "H -3.188 -0.549 -1.353"], "saddle 1": ["F -3.294 -0.390 -2.262", "Ge -1.753 -0.147 -1.152", "Ge -2.565 1.853 -0.015", "Ge -0.142 0.017 -2.974", "O 0.023 -0.130 0.285", "O 0.649 1.155 0.343", "C 1.937 1.162 -0.028", "C 2.491 2.556 -0.009", "O 2.549 0.161 -0.351", "O -0.892 -0.858 2.668", "O 1.138 -2.465 0.127", "O 0.022 -3.208 2.138", "H -1.917 -1.507 -0.444", "H -1.840 3.111 -0.537", "H -4.076 2.034 -0.274", "H -2.336 1.763 1.507", "H 0.751 1.261 -2.801", "H -0.870 0.132 -4.331", "H 0.770 -1.227 -3.014", "H 0.619 -2.896 1.163", "H 1.815 3.263 0.486", "H 2.645 2.872 -1.054", "H 3.470 2.546 0.492", "H -0.396 -2.328 2.455", "H -1.858 -0.775 2.664", "H 0.895 -1.480 0.106", "H 0.649 -3.492 2.824", "H -0.589 -0.474 1.794", "H 2.106 -2.510 0.195"], "intermediate 1": ["F -2.505 0.094 -3.035", "Ge -1.436 0.309 -1.430", "Ge -2.353 2.503 -0.885", "Ge -2.331 -1.724 -0.418", "O -0.167 0.413 0.360", "O 0.660 1.585 0.313", "C 1.910 1.364 -0.100", "C 2.706 2.635 -0.143", "O 2.349 0.265 -0.404", "O 0.265 -0.805 2.606", "O 1.448 -2.279 -0.703", "O 0.898 -2.986 1.649", "H -0.123 0.260 -2.233", "H -1.482 3.640 -1.463", "H -3.771 2.651 -1.478", "H -2.444 2.702 0.642", "H -1.631 -2.973 -0.999", "H -3.835 -1.828 -0.748", "H -2.167 -1.749 1.114", "H 1.134 -2.738 0.658", "H 2.130 3.495 0.221", "H 3.018 2.810 -1.184", "H 3.613 2.502 0.465", "H 0.614 -2.055 2.130", "H -0.570 -0.850 3.099", "H 1.657 -1.315 -0.618", "H 1.706 -3.321 2.075", "H 0.063 -0.280 1.762", "H 0.648 -2.325 -1.251"], "saddle 2": ["F 0.707 1.790 0.304", "Ge -1.171 1.368 -0.062", "Ge -0.827 1.449 -2.487", "Ge -3.413 0.087 0.076", "O -0.953 -0.235 0.929", "O 0.488 -0.655 1.562", "C 0.755 -0.009 2.681", "C 2.155 -0.310 3.164", "O -0.008 0.759 3.249", "O 1.549 -1.410 -2.034", "O 2.622 0.310 -0.599", "O -0.511 -2.247 -0.861", "H -1.592 2.646 0.700", "H -1.032 0.043 -3.086", "H -1.871 2.396 -3.114", "H 0.586 1.945 -2.855", "H -4.396 1.016 -0.697", "H -4.011 -0.094 1.492", "H -3.470 -1.287 -0.633", "H 1.898 0.882 -0.218", "H 2.808 0.505 2.810", "H 2.535 -1.260 2.766", "H 2.169 -0.318 4.262", "H -0.758 -1.543 -0.206", "H 1.286 -0.975 -2.865", "H 3.042 -0.120 0.163", "H -1.268 -2.308 -1.464", "H 2.009 -0.670 -1.411", "H 0.672 -1.754 -1.568"], "the products' complex": ["F -3.119 -1.176 0.516", "Ge -1.515 -0.342 0.502", "Ge -1.318 0.911 2.586", "Ge -0.251 -3.108 1.664", "O -0.372 -1.743 0.439", "O 0.861 1.938 -1.994", "C 0.669 2.415 -0.876", "C -0.087 3.691 -0.643", "O 1.082 1.837 0.236", "O 0.006 -2.488 -2.198", "O 1.932 -0.557 -2.728", "O 2.126 -0.530 0.026", "H -1.453 0.286 -0.896", "H -2.364 0.370 3.573", "H 0.102 0.695 3.126", "H -1.573 2.395 2.286", "H -0.731 -2.537 3.006", "H -1.153 -4.235 1.144", "H 1.235 -3.481 1.661", "H 1.198 -1.212 -2.655", "H -0.240 4.228 -1.587", "H 0.443 4.324 0.083", "H -1.065 3.434 -0.205", "H 1.530 0.930 0.086", "H -0.164 -2.266 -1.252", "H 1.518 0.313 -2.544", "H 1.314 -1.050 0.221", "H -0.856 -2.403 -2.632", "H 2.245 -0.642 -0.947"], "saddle 3": ["F -3.364 -1.053 -2.183", "Ge -1.846 -0.361 -1.243", "Ge -1.726 1.742 -2.461", "Ge -3.199 -0.399 0.938", "O -0.880 0.243 0.416", "O 0.577 1.155 0.569", "C 1.481 0.925 -0.340", "C 2.630 1.908 -0.280", "O 1.430 0.029 -1.188", "O 2.087 -0.440 3.043", "O 1.487 -2.602 -0.403", "O 0.267 -1.663 1.654", "H -0.937 -1.539 -1.627", "H -0.455 2.526 -2.085", "H -1.725 1.480 -3.981", "H -2.957 2.604 -2.117", "H -4.394 -1.299 0.532", "H -3.712 1.032 1.184", "H -2.607 -0.974 2.234", "H 0.908 -3.164 -0.942", "H 2.469 2.656 -1.073", "H 3.569 1.377 -0.490", "H 2.686 2.423 0.688", "H 0.988 -1.214 2.214", "H 2.894 -0.961 3.184", "H 1.469 -1.718 -0.839", "H 0.749 -2.143 0.888", "H 2.372 0.329 2.522", "H -0.261 -0.898 1.185"], "intermediate 2": ["F -0.106 1.213 -2.576", "Ge 0.032 -0.528 -1.801", "Ge 0.660 -1.768 -3.801", "Ge 1.741 0.019 -0.148", "O -2.021 2.843 0.919", "O -1.118 2.480 1.966", "C -1.042 1.147 2.170", "C -0.142 0.836 3.325", "O -1.647 0.336 1.498", "O -0.035 -2.825 -0.818", "O -1.096 -2.385 1.646", "O -0.376 3.368 -1.038", "H -1.433 -0.609 -1.345", "H 1.092 -0.791 -4.913", "H 1.837 -2.706 -3.472", "H -0.524 -2.615 -4.308", "H 1.448 1.394 0.482", "H 3.106 0.090 -0.863", "H 1.816 -1.044 0.962", "H -1.379 3.042 0.155", "H 0.430 1.714 3.651", "H 0.536 0.023 3.030", "H -0.770 0.477 4.156", "H -0.384 -2.708 0.104", "H 0.859 -3.183 -0.707", "H -0.446 -2.521 2.351", "H -1.284 -1.419 1.659", "H 0.504 3.544 -0.671", "H -0.259 2.571 -1.610"]}, "run_times": ["search by a learned potential (OrbMol-v2) plus a model of solvation (29 atoms): 570 s on 32 vCPUs (AMD EPYC).", "convergence of saddles, with the descents to their ends, by B3LYP-D4 in C-PCM water, in PySCF, 5 runs (29 atoms): 893 to 1,588 s each on 16 vCPUs (AMD EPYC, Intel Xeon).", "relaxation of the lowest candidates by B3LYP-D4 in C-PCM water, in PySCF, 5 runs (29 atoms): 51 to 754 s each on 16 vCPUs (AMD EPYC).", "vibrations by B3LYP-D4 in C-PCM water, in PySCF, 7 runs (29 atoms): 825 to 1,056 s each on 32 vCPUs (AMD EPYC).", "def2-TZVPD single points in PySCF, in four functionals in SMD water, and in ωB97M-V also in C-PCM and a vacuum, 8 runs (29 atoms): 694 to 1,233 s each on 8 vCPUs (AMD EPYC, Intel Xeon).", "search by a learned potential (OrbMol-v2) plus a model of solvation, 3 runs (11 to 18 atoms): 69 to 634 s each on 16 vCPUs (AMD EPYC).", "relaxation of the lowest candidates by B3LYP-D4 in C-PCM water, in PySCF, 5 runs (8 to 18 atoms): 30 to 246 s each on 4 vCPUs (AMD EPYC).", "vibrations by B3LYP-D4 in C-PCM water, in PySCF, 3 runs (8 to 11 atoms): 50 to 311 s each on 4 vCPUs (AMD EPYC).", "vibrations by B3LYP-D4 in C-PCM water, in PySCF, 2 runs (12 to 18 atoms): 122 to 214 s each on 16 vCPUs (AMD EPYC).", "search by a learned potential (OrbMol-v2) plus a model of solvation, 2 runs (8 to 9 atoms): 22 to 279 s each on 4 vCPUs (AMD EPYC).", "def2-TZVPD single points in PySCF, in four functionals in SMD water, and in ωB97M-V also in C-PCM and a vacuum, 5 runs (8 to 18 atoms): 44 to 325 s each on 4 vCPUs (AMD EPYC, Intel Xeon)."]}